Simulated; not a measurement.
{"formula": "Hf3Ni2RhAl3", "space_group": "P-62m", "property": "optical response and colour of a metal", "method": {"name": "r²SCAN", "program": "dft", "known_error": "In our tests on 21 metals, its reflectance near 633 nm missed the measured one by 4 percentage points in the median, but by 19 to 28 in copper, TiN and AuAl₂, and in an earlier test by 38 in VN."}, "notes": ["The spectrum is that of independent particles, without local fields or spin–orbit coupling. The free electrons' damping isn't calculated, but taken as 0.1 eV. The transitions between bands are smeared by 0.1 eV, and their lifetimes, which would smooth peaks and dips, are left out.", "A reflectance is a flat surface's at normal incidence, and the colour is that of its mirror reflection in daylight. They and ε are means over polarisations. The film is free-standing and has that mean ε, and the sunlight is AM1.5G. The sphere is far smaller than the wavelength, and a value for a range is a mean over photon energy.", "The lowest plasmon is taken as the first energy at which ε₁ rises through zero with an ε₂ under 2, or under 5 if that zero is sharp. The strongest peak of energy loss can lie far higher. Over 8 eV ε₁ often grazes zero, so the plasmon can be many eV wide, and another zero could have counted. Its energy hasn't been tested against measurement."], "values": {"unscreened_plasma_energy_of_free_electrons_eV": 3.66, "least_unscreened_plasma_energy_over_polarisations_eV": 2.34, "polarisation_of_plasmon_and_onset": "along c", "lowest_plasmon_eV": 16.63, "interband_onset_eV": null, "reflectance_percent": {"450 nm": 54, "550 nm": 57, "633 nm": 55, "650 nm": 54}, "permittivity_at_633_nm": {"ε1": 12, "ε2": 29}, "interband_ε2": {"0.5 eV": 40, "0.75 eV": 33, "1 eV": 19, "1.25 eV": 18, "1.5 eV": 20, "2 eV": 30, "3 eV": 15, "5 eV": 8.5}, "colour_CIELAB": {"L*": 80, "a*": -1, "b*": 2, "C*": 2}, "sunlight_absorbed_by_an_opaque_piece_percent": 45, "daylight_through_a_10_nm_film_percent": 16, "width_of_hyperbolic_range_eV": 0.0, "absorption_of_a_small_sphere_in_water_um2_per_um3": {"400 to 700 nm": 12, "700 to 1350 nm": 5.0}, "mean_interband_ε2_from_800_to_2500_nm": 26}, "structure": {"cell": {"a": 6.824, "c": 3.565}, "sites": [["Hf", "3f", 0.4136, 0, 0], ["Ni", "2d", "1/3", "2/3", 0.5], ["Rh", "1a", 0, 0, 0], ["Al", "3g", 0.742, 0, 0.5]], "relaxed_in": "r²SCAN", "starting_structure": "a calculated one from the Open Quantum Materials Database"}, "ground_state": {"method": "r²SCAN", "program": "dft", "energy_above_hull_meV_per_atom": 27, "magnetic_order": "none"}, "notes_on_the_results": {"notes": ["The free electrons' plasma energy is 3.66 eV (2.3 across c and 5.4 along c). The plasmon is given for light polarised along c, where the crystal conducts best. That polarisation's ε₁ first rises through zero at 1.16 eV, but with an ε₂ of 19 that is too damped to count as a plasmon. The lowest zero that is sharp, or has little loss, is the plasmon at 16.63 eV.", "Up to 8 eV, the mean ε₂ of the transitions between bands has local peaks of 50 at 0.6 eV and 31 at 2.0 eV. For light polarised along c, the ε₂ of the transitions between bands is already over 1 at 0.3 eV, the lowest energy that is looked at, so no onset is given. A clear window, in which it stays under 1 just above the plasmon, is looked for only where the plasmon lies under 5 eV.", "At 633 nm, depending on the polarisation, it reflects 57% across c and 52% along c, a contrast of 5 points.", "Between 0.5 and 5 eV, a small sphere of it in water absorbs with its most prominent peak at 4.17 eV, where its cross-section for each volume is 51 μm² per μm³ and ε is −1.3 + 7.3i for the polarisation that absorbs most. The sphere's plasmon needs ε₁ near −3.5 and a small ε₂.", "From 2.25 eV to 3.43 eV, ε₁ is negative for one polarisation and positive for another, and that is the widest of several such stretches. But to count as hyperbolic it has to be larger in size than ε₂ in both, and no such range is 0.05 eV wide. Within that stretch it comes nearest at 2.68 eV, where ε is −6.0 + 18i across c and 4.9 + 16i along c."]}, "run_times": {"this_property": ["r²SCAN single point with independent-particle optics (9 atoms, 588 k-points, 146 bands, k·p interpolation between the k-points): 2.0 min on 4 vCPUs (AMD EPYC)."]}}